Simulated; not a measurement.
{"step": "Ni(Me-amd)* → Ni* + Me-amd*", "abbreviations": {"Me-amd": "N,N'-dimethylacetamidinate, C4H9N2"}, "face": "NiSi(010)", "about": "Part of a network of reactions for the thermal atomic layer deposition of NiSi on itself. The slab was cut from the crystal at rev-vdW-DF2's lattice (a = 5.156, b = 3.364, c = 5.600 Å), and is 6.7 Å thick, with its lowest 40% of atoms held and Ni and Si outermost. In rev-vdW-DF2 its surface energy is 16% above that of the lowest face that was tried, (111), at chemical potentials midway between those of the film's equilibria with its two neighbouring solids. In rev-vdW-DF2's tests of this slab with Cl, CO and an adatom, a finer k-mesh than the energies' moved an energy of adsorption by up to 0.01 eV (0.9%), a wider cell (where the site was the same) by 0.05 eV (3.9%), and more held layers by 0.03 eV (2.3%), where the percentages are of those energies' mean size. Large adsorbates in the wide cell also shift the top atoms sideways, by up to 0.5 Å, which those tests don't cover. ", "method": "Plane-wave PAW DFT in our DFT code. rev-vdW-DF2 made the structures and vibrations, from starts that learned potentials proposed, and r²SCAN+rVV10, optB88-vdW and RPBE are single points on those structures. optB88-vdW is close kin to rev-vdW-DF2, so their agreement shows little, and RPBE has no dispersion, so it binds large fragments too weakly. A star marks what is adsorbed. Each fragment is alone in its cell on a clean face, where a film that grows is crowded and rough. Energies are electronic, with no zero-point energy unless they say so. The slab is Ni40Si40, with its lowest 32 atoms held, in a cell of 1.16 nm² by 25 Å, with a dipole correction. Its k-mesh is 2×2 shifted for structures and 3×3 shifted for energies, which are extrapolated from a Gaussian smearing of 0.2 eV. Each energy had a search for lower electronic states. rev-vdW-DF2's also tested for a magnet, and the other methods have spin only where it found one. Wavenumbers are with the slab held still, so by the reduced mass the stretch of a bond to one of its atoms is too low, by up to about half where that atom is much the lighter. Reactants and products are each at their lowest found, and apart, from runs that aren't among those timed here. Atoms count as bonded within 1.22 times the sum of their covalent radii plus 0.1 Å, and hollows of different stacking aren't told apart.", "search": "The learned potential PET-MAD began 32 scans, and refined the lowest, which it also tried at 24 other places. Another learned potential climbed from 32 copies of the lowest tops. DFT tried 2 of the lowest paths, and a lower one may exist. Moves between sites and conformers are taken to be faster than the step. One calculator jumped between all these structures, which is the likely cause of any warning on its trajectory's energy.", "known_errors": ["Against 15 barriers of small molecules on Ru, Rh, Ir and NiAl, derived from measurements (three are those of functionals that match molecular beams, one of them RPBE), the mean absolute error was 0.41 eV (46% of the mean size) in rev-vdW-DF2, 0.50 (55%) in r²SCAN+rVV10, 0.35 (39%) in optB88-vdW and 0.16 (18%) in RPBE. On average rev-vdW-DF2 put the 7 from the gas 0.56 eV (77%) too low, the 5 splittings on the surface 0.29 eV (31%) too low and the 3 recombinations 0.28 eV (22%) too high. In rev-vdW-DF2, 29 differences between them of over 0.2 eV (0.87 on average) were 58% off, and 86% had the right sign. So rev-vdW-DF2 missed our pass mark (0.2 eV and 25%, with differences under 50% off and 85% right in sign). RPBE met it. Trends between faces are barely tested. No measured case had a halogen, a precursor or a large ligand, or was on Mo or a silicide.", "In all 26 whole reactions that were checked against tabulated enthalpies (of metal halides, carbonyls and RuO₄), all four methods put the way from the gaseous precursor to the film too far uphill, by a mean 1.6 to 1.9 eV a molecule (47% to 57% of the mean size). Their spread doesn't show this error, and how it's shared among the steps is unknown.", "A random 162 steps were searched again on PET-MAD alone, about three times as hard and from another seed. In rev-vdW-DF2 its top was over 0.1 eV lower (about 14% of a typical barrier) in 24, and that much higher in 11. Only 10 of the lower ones were converged saddles that lead to the products, and those were at most 0.5 eV lower.", "As a test of the program alone, VASP made r²SCAN+rVV10 single points on the same structures for 1099 steps of smaller fragments without spin. Its barriers differed from our DFT code's by a mean 0.004 eV (0.6% of their mean size), and by at most 0.03."], "outcome": "The top is a saddle that was converged on DFT's forces, with a negative curvature along its mode. DFT relaxations from its two sides gave the structures before and after it. Those could stop at 0.05 eV/Å, so either may be a shelf and no true minimum.", "top_above_the_reactants_eV": {"rev-vdW-DF2": 0.5, "r²SCAN+rVV10": 0.65, "optB88-vdW": 0.47, "RPBE": 0.39, "range": "0.26 eV, 52% of their mean size (0.18 eV without RPBE)"}, "reaction_energy_eV": {"rev-vdW-DF2": -0.24, "r²SCAN+rVV10": -0.26, "optB88-vdW": -0.26, "RPBE": -0.3, "range": "0.06 eV, 23% of their mean size (0.02 eV without RPBE)", "signs": "agree"}, "rates": {"about": "By transition-state theory, at kT/h over the highest in free energy of the top and the two sides, with no tunnelling, diffusion or count of equivalent paths. Where two fragments meet, a constant is per site, and is to be multiplied by both coverages. The adsorbate's atoms vibrate harmonically on a rigid slab, with imaginary modes and those under 50 cm⁻¹ raised to that, which understates the entropy of what is loosely bound.", "°C": [200, 300, 400], "forward": {"rev-vdW-DF2_zero_point_change_to_the_top_eV": -0.03, "rev-vdW-DF2_prefactor_over_the_top_at_300_°C_per_s": "1.1e+13", "log10_rate_constant_per_s": {"rev-vdW-DF2": [8.0, 8.9, 9.6], "r²SCAN+rVV10": [6.4, 7.6, 8.4], "optB88-vdW": [8.3, 9.2, 9.8], "RPBE": [9.2, 9.9, 10.4], "range": [2.8, 2.3, 2.0], "range_without_RPBE": [1.9, 1.6, 1.4]}}, "backward": {"rev-vdW-DF2_zero_point_change_to_the_top_eV": -0.03, "rev-vdW-DF2_prefactor_over_the_top_at_300_°C_per_s": "7.0e+12", "log10_rate_constant_per_s": {"rev-vdW-DF2": [5.4, 6.7, 7.6], "r²SCAN+rVV10": [3.5, 5.2, 6.4], "optB88-vdW": [5.4, 6.8, 7.7], "RPBE": [5.9, 7.1, 8.0], "range": [2.4, 1.9, 1.6], "range_without_RPBE": [1.9, 1.6, 1.3]}}}, "in_rev-vdW-DF2": {"apart": {"Ni(Me-amd)*": "Ni to 4 Ni and 3 Si; N to 1 Si; N to 1 Ni", "Ni*": "Ni to 4 Ni and 3 Si", "Me-amd*": "N to 1 Si (×2)"}, "along_the_path": {"before": {"eV_against_the_top_on_the_structures_mesh": -0.39, "parting_Ni1–N12_Å": 2.06, "bonded": "Ni to 4 Ni and 3 Si; N to 1 Si; N to 1 Ni"}, "top": {"eV_against_the_top_on_the_structures_mesh": 0.0, "parting_Ni1–N12_Å": 3.67, "bonded": "Ni to 4 Ni and 4 Si; N to 1 Si; N to 1 Ni"}, "after": {"eV_against_the_top_on_the_structures_mesh": -0.03, "parting_Ni1–N12_Å": 3.89, "bonded": "Ni to 4 Ni and 4 Si; N to 1 Si; N to 2 Ni"}}, "at_the_top": {"bonds_to_the_slab_Å": {"Ni1–Si(s)": [2.21, 2.21, 2.24, 2.79], "Ni1–Ni(s)": [2.47, 2.54, 2.65, 2.65], "N6–Si(s)": [1.83], "N12–Ni(s)": [2.01]}, "own_bonds_Å": {"C2–N6": 1.46, "N6–C7": 1.35, "C7–C8": 1.5, "C7–N12": 1.33, "N12–C13": 1.46}, "bader_charge_e": -1.08, "bader_charges_e": {"Ni1": -0.4, "C2": 0.33, "N6": -1.42, "C7": 0.99, "C8": 0.02, "N12": -1.11, "C13": 0.33}, "work_function_eV": {"clean": 5.01, "with_it": 3.79}, "d_band_centre_of_the_bonded_atoms_when_clean_eV": -2.02, "largest_move_of_a_slab_atom_Å": 0.71, "wavenumbers_cm-1": "34i 54 90 99 124 164 188 198 201 224 230 245 267 282 362 396 528 539 617 816 957 1000 1026 1074 1089 1107 1129 1169 1346 1353 1383 1406 1412 1424 1428 1435 1444 1448 1483 2902 2903 2949 2960 2963 2985 2997 3010 3081", "structure_Å": "Ni1 0.00 0.00 0.38; C2 -1.40 -3.16 2.47; H3 -1.58 -4.20 2.79; H4 -1.50 -2.48 3.33; H5 -2.19 -2.89 1.75; N6 -0.10 -3.00 1.82; C7 1.03 -2.95 2.56; C8 1.03 -3.42 3.98; H9 0.07 -3.86 4.28; H10 1.81 -4.19 4.12; H11 1.26 -2.59 4.67; N12 2.15 -2.49 2.00; C13 3.37 -2.53 2.80; H14 4.21 -2.18 2.19; H15 3.61 -3.55 3.15; H16 3.29 -1.86 3.67; Si(s) 1.13 0.05 -1.55; Ni(s) -0.70 -1.38 -1.62; Ni(s) -1.26 1.18 -1.62; Si(s) 0.13 2.17 0.03; Si(s) 0.18 -2.76 0.03; Si(s) -2.15 -0.39 0.03; Ni(s) 2.07 -1.34 0.35; Ni(s) 2.31 1.22 -0.07"}}, "run_times": ["a search for a fragment's poses with the learned potential PET-MAD (96 atoms): 1,004 s on 16 vCPUs (AMD EPYC).", "a search for a step's saddles with the learned potential PET-MAD (96 atoms): 1,544 s on 16 vCPUs (AMD EPYC).", "rev-vdW-DF2 search for a saddle and its ends in our DFT code, with the learned potential PET-MAD choosing the steps (96 atoms): 1,561 s on 16 vCPUs (AMD EPYC).", "rev-vdW-DF2 relaxation of a slab in our DFT code (80 atoms): 40 s on 16 vCPUs (Intel Xeon).", "rev-vdW-DF2 single point on a slab in our DFT code, with a search for lower electronic states, 3 runs (80 to 96 atoms): 38 to 545 s each on 16 vCPUs (AMD EPYC, Intel Xeon).", "r²SCAN+rVV10 single point on a slab in our DFT code, with a search for lower electronic states, 2 runs (80 to 96 atoms): 185 to 477 s each on 16 vCPUs (AMD EPYC, Intel Xeon).", "optB88-vdW single point on a slab in our DFT code, with a search for lower electronic states, 2 runs (80 to 96 atoms): 35 to 91 s each on 16 vCPUs (AMD EPYC).", "RPBE single point on a slab in our DFT code, with a search for lower electronic states, 2 runs (80 to 96 atoms): 28 to 62 s each on 16 vCPUs (AMD EPYC).", "searches for saddles and their ends with a learned potential, and not DFT (96 atoms): 58 s on one shared H100.", "rev-vdW-DF2 force constants of an adsorbate by finite differences in our DFT code, 3 runs (96 atoms): 742 to 1,304 s each on 16 vCPUs (AMD EPYC, Intel Xeon)."]}